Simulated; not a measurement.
{"formula": "Na3Co2SbO6", "space_group": "C2/m", "property": "infrared spectrum", "method": {"name": "r²SCAN+U (U = 2.3 eV on Co), from the harmonic vibrations at Γ and the Born charges, with those charges from Berry phases, and with the electronic permittivity in HSE06", "program": "dft", "known_error": "In our tests of r²SCAN on 200 measured infrared and Raman lines of 41 crystals, half of the frequencies were within 1.6% and nine in ten within 7%, soft ones worst, but no intensity was compared with a measurement; none of those tests was on a magnet."}, "notes": ["In our tests HSE06's electronic permittivity was 5% below the measured one in MnO, and 7 to 25% below PBEsol+U's in four oxides.", "By symmetry, the optical modes are 7Ag + 8Bg, seen in Raman spectra alone; and 7Au + 11Bu, seen in infrared spectra alone.", "Only a few kinds of bond are examined in naming a mode's motion, so it may also stretch others.", "The lines are at their harmonic, transverse frequencies. Stability away from Γ wasn't calculated. Intensities are areas, averaged over directions and for a mole of the formula as it's written. A relative one has the largest as 100, and is null where symmetry forbids the line. Brackets give the direction of the field that is absorbed. Only the main shares of the kinetic energy are given.", "The values leave out spin–orbit coupling.", "The remaining notes are on the crystal's structure and ground state.", "In our tests on oxides, the gap in r²SCAN with a U missed measured ones by 0.5 eV on average, and was about as often too wide as too narrow.", "r²SCAN+U can choose the wrong magnetic order, or give one to a crystal that really has none."], "caution": "Some of these results are doubtful; see the notes after them.", "values": {"infrared_active_lines": 18, "strongest_line_cm-1": 379, "its_intensity_km_per_mol": 1254, "total_intensity_km_per_mol": 5353, "highest_polar_longitudinal_frequency_cm-1": 640, "lines": [{"frequency_cm-1": 144, "symmetry": "Bu (⊥ b)", "relative_intensity": 3, "raman_active": false, "kinetic_energy": "Na 64%, Sb 17%, Co 16%"}, {"frequency_cm-1": 156, "symmetry": "Bg", "relative_intensity": null, "raman_active": true, "kinetic_energy": "Co 94%"}, {"frequency_cm-1": 160, "symmetry": "Bu (⊥ b)", "relative_intensity": 1, "raman_active": false, "kinetic_energy": "Na 36%, Co 32%, Sb 30%"}, {"frequency_cm-1": 174, "symmetry": "Au (∥ b)", "relative_intensity": 1, "raman_active": false, "kinetic_energy": "Na 79%"}, {"frequency_cm-1": 207, "symmetry": "Bg", "relative_intensity": null, "raman_active": true, "kinetic_energy": "Na 68%, Co 30%"}, {"frequency_cm-1": 213, "symmetry": "Bu (⊥ b)", "relative_intensity": 2, "raman_active": false, "kinetic_energy": "Na 77%, Co 17%"}, {"frequency_cm-1": 219, "symmetry": "Ag", "relative_intensity": null, "raman_active": true, "kinetic_energy": "Na 64%, Co 32%"}, {"frequency_cm-1": 222, "symmetry": "Bu (⊥ b)", "relative_intensity": 1, "raman_active": false, "kinetic_energy": "Na 48%, Co 29%"}, {"frequency_cm-1": 235, "symmetry": "Au (∥ b)", "relative_intensity": 0, "raman_active": false, "kinetic_energy": "Na 56%, Sb 20%, Co 17%"}, {"frequency_cm-1": 245, "symmetry": "Ag", "relative_intensity": null, "raman_active": true, "kinetic_energy": "Co 59%, Na 36%"}, {"frequency_cm-1": 247, "symmetry": "Bg", "relative_intensity": null, "raman_active": true, "kinetic_energy": "Co 56%, Na 37%"}, {"frequency_cm-1": 260, "symmetry": "Bg", "relative_intensity": null, "raman_active": true, "kinetic_energy": "Na 84%"}, {"frequency_cm-1": 263, "symmetry": "Au (∥ b)", "relative_intensity": 10, "raman_active": false, "kinetic_energy": "Na 42%, Co 33%, Sb 18%"}, {"frequency_cm-1": 275, "symmetry": "Bu (⊥ b)", "relative_intensity": 10, "raman_active": false, "kinetic_energy": "Na 53%, Sb 22%, Co 18%"}, {"frequency_cm-1": 297, "symmetry": "Bu (⊥ b)", "relative_intensity": 30, "raman_active": false, "kinetic_energy": "Na 55%, O 24%"}, {"frequency_cm-1": 305, "symmetry": "Ag", "relative_intensity": null, "raman_active": true, "kinetic_energy": "O 92%", "motion": "stretches Co–O"}, {"frequency_cm-1": 306, "symmetry": "Bg", "relative_intensity": null, "raman_active": true, "kinetic_energy": "O 93%", "motion": "stretches Co–O"}, {"frequency_cm-1": 319, "symmetry": "Bu (⊥ b)", "relative_intensity": 23, "raman_active": false, "kinetic_energy": "O 68%, Na 27%", "motion": "stretches Co–O"}, {"frequency_cm-1": 325, "symmetry": "Au (∥ b)", "relative_intensity": 31, "raman_active": false, "kinetic_energy": "O 90%", "motion": "stretches Co–O"}, {"frequency_cm-1": 340, "symmetry": "Bg", "relative_intensity": null, "raman_active": true, "kinetic_energy": "O 95%", "motion": "stretches Co–O"}, {"frequency_cm-1": 378, "symmetry": "Au (∥ b)", "relative_intensity": 97, "raman_active": false, "kinetic_energy": "O 76%, Sb 19%", "motion": "stretches Co–O"}, {"frequency_cm-1": 379, "symmetry": "Bu (⊥ b)", "relative_intensity": 100, "raman_active": false, "kinetic_energy": "O 77%, Sb 16%", "motion": "stretches Co–O"}, {"frequency_cm-1": 416, "symmetry": "Bu (⊥ b)", "relative_intensity": 33, "raman_active": false, "kinetic_energy": "O 79%", "motion": "stretches Co–O"}, {"frequency_cm-1": 441, "symmetry": "Bg", "relative_intensity": null, "raman_active": true, "kinetic_energy": "O 98%", "motion": "stretches Co–O"}, {"frequency_cm-1": 444, "symmetry": "Ag", "relative_intensity": null, "raman_active": true, "kinetic_energy": "O 99%", "motion": "stretches Co–O"}, {"frequency_cm-1": 460, "symmetry": "Au (∥ b)", "relative_intensity": 0, "raman_active": false, "kinetic_energy": "O 100%", "motion": "stretches Co–O"}, {"frequency_cm-1": 486, "symmetry": "Ag", "relative_intensity": null, "raman_active": true, "kinetic_energy": "O 100%", "motion": "stretches Co–O"}, {"frequency_cm-1": 493, "symmetry": "Bg", "relative_intensity": null, "raman_active": true, "kinetic_energy": "O 99%", "motion": "stretches Sb–O"}, {"frequency_cm-1": 496, "symmetry": "Ag", "relative_intensity": null, "raman_active": true, "kinetic_energy": "O 99%", "motion": "stretches Sb–O"}, {"frequency_cm-1": 538, "symmetry": "Bu (⊥ b)", "relative_intensity": 32, "raman_active": false, "kinetic_energy": "O 85%", "motion": "stretches Sb–O"}, {"frequency_cm-1": 558, "symmetry": "Bu (⊥ b)", "relative_intensity": 26, "raman_active": false, "kinetic_energy": "O 93%", "motion": "stretches Sb–O"}, {"frequency_cm-1": 558, "symmetry": "Au (∥ b)", "relative_intensity": 25, "raman_active": false, "kinetic_energy": "O 94%", "motion": "stretches Sb–O"}, {"frequency_cm-1": 612, "symmetry": "Ag", "relative_intensity": null, "raman_active": true, "kinetic_energy": "O 100%", "motion": "stretches Sb–O"}]}, "structure": {"cell": {"a": 5.376, "b": 9.295, "c": 5.617, "beta": 108.65}, "sites": [["Na", "2a", 0, 0, 0], ["Na", "4g", 0, 0.3261, 0], ["Co", "4h", 0, 0.1662, 0.5], ["Sb", "2d", 0, 0.5, 0.5], ["O", "4i", 0.2546, 0, 0.7052], ["O", "8j", 0.2259, 0.3426, 0.7061]], "relaxed_in": "r²SCAN+U (U = 2.3 eV on Co)", "starting_structure": "a calculated one from the Materials Project"}, "ground_state": {"method": "r²SCAN+U", "program": "dft", "energy_above_hull_meV_per_atom": 0, "magnetic_order": "ferromagnetic", "kind_of_order_is_decided_in_this_method": false}, "notes_on_the_results": {"notes": ["The second strongest line, at 378 cm⁻¹, is 97% as strong as the strongest, so a small error could make them change places.", "The Born charges, as means over directions and each element's atoms, are 1.10 for Na, 1.95 for Co, 4.16 for Sb and −1.89 for O. A line's dipole needn't follow from the mean Born charges, since their principal values run from 1.17 to 2.35 for Co, from 2.85 to 4.82 for Sb and from −2.27 to −1.52 for O.", "The remaining notes are on the crystal's structure and ground state.", "The magnetic order is undecided, since the lowest states are too close to rank with confidence.", "The gap depends on the order: in r²SCAN+U and on the same k-points, another state, with opposed spins and no net moment, has a gap that is 0.05 eV wider."]}, "run_times": {"this_property": ["r²SCAN+U finite-difference Γ-point phonons with their ground state (12 atoms, 5×5×5 k-mesh, spin-polarised): 3.1 min on 16 vCPUs (AMD EPYC).", "r²SCAN+U single point with Berry-phase polarisation, 9 runs (12 atoms, 180 k-points, spin-polarised): 27 to 45 s each on 4 vCPUs (AMD EPYC), summing to 5.8 min.", "r²SCAN+U single point with Berry-phase polarisation, 14 runs (12 atoms, 180 k-points, spin-polarised): 21 to 33 s each on 16 vCPUs (AMD EPYC), summing to 5.8 min.", "HSE06 single point (12 atoms, 32 k-points, spin-polarised): 72 s on 16 vCPUs (AMD EPYC).", "HSE06 DFPT permittivity and Born charges with their ground state (12 atoms, 32 k-points, further k-points of its own for the field's response, spin-polarised): 4.5 min on 16 vCPUs (AMD EPYC).", "Together these used 4.3 vCPU-hours."]}}